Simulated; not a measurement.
{"reaction": "Mg(OEt)2 → Mg(OEt) + OEt", "what": "Loss of OEt from diethoxomagnesium as a radical, in the gas", "ligands": {"OEt": "ethoxo"}, "about": "Each species is calculated as one uncharged molecule in vacuum, in its lowest form found, whatever its form in a real solid, liquid or vapour. Molecules are chosen to fill series, and some have never been made.", "series": ["Loss of OEt from M(OEt)2 as a radical, in the gas", "Loss of X from MgX2 as a radical, in the gas", "Loss of OEt from Mg(OEt)Z as a radical, in the gas"], "method": {"program": "The DFT code, in Gaussian basis sets, with all electrons and scalar relativity (X2C).", "structures": "Shapes, conformers and spins were searched with the learned potential OrbMol-v2. The lowest few of each spin were then relaxed in PBE0-D3(BJ), which also gave the harmonic vibrations. That used x2c-TZVPPall on C and H, and the energies' basis on other atoms.", "energies": "Single points on those structures, each with a search for lower electronic states, in x2c-TZVPPall (quadruple zeta from K on) with added diffuse functions, and with no counterpoise correction. Open shells are unrestricted, and so is a singlet where that lowers it. Each species has the spin that is lowest in ωB97M-V, which is the main method. ωB97M(2) is a double hybrid.", "CCSD(T)": "On restricted Hartree–Fock orbitals, in x2c-TZVPPall, plus MP2's change on going to x2c-QZVPPall with added diffuse functions. Hf to Hg instead have cc-pwCVTZ-PP and cc-pwCVQZ-PP, with core potentials. The valence is correlated, with any shells just under it, and the rest is frozen. It isn't extrapolated to a complete basis.", "thermal_terms": "An ideal gas at 1 bar, of rigid rotors with PBE0-D3(BJ)'s unscaled harmonic vibrations. The entropy of modes under about 100 cm⁻¹ is damped by Grimme's formula. Only one conformer counts, so entropies and free energies of floppy molecules are rough. All the methods share these terms, and the spin–orbit shift.", "charges_and_bond_orders": "Intrinsic charges and spin populations come from the DFT code's own form of intrinsic atomic orbitals, and bond orders are Wiberg–Mayer indices in similar orbitals.", "spin_orbit_coupling": "Only degenerate radicals' first-order lowering is counted, from their PBE0 orbitals, or for a free atom from the DFT code's built-in PBE atom."}, "check_against_measurements": "This reaction counts as unchecked, as the check had too few cases like it. On 36 measured main-group bond enthalpies (nearly all to H, halogens or alkyls, and none of them to Ga or In), ωB97M-V is off by a mean of 10 kJ/mol (3.1%), and passes the marks that were set beforehand.", "check_of_the_search": "Of 139 random reactions that were searched again, with 2.5 times the effort and other random starts, 0 of 263 species and 2 of 32 saddles came out over 4 kJ/mol lower. The largest fall in a barrier was 41 kJ/mol (13%). The reaction enthalpies moved by a mean of 0.1 kJ/mol (0.04%). That leaves out 1 whose repeat hadn't ended.", "products_less_reactants": {"enthalpy_at_298_K_kJ_per_mol": {"ωB97M-V": 391.5, "PBE0-D3(BJ)": 361.2, "r²SCAN-D4": 361.6, "ωB97M(2)": 378.0, "CCSD(T)": 401.0}, "agreement": "The 5 values agree on its sign. They span 40 kJ/mol, or 10% of ωB97M-V's.", "its_parts_kJ_per_mol": {"ωB97M-V electronic energy": 405.8, "spin–orbit shift": 0.0, "PBE0-D3(BJ) zero-point energy": -14.9, "heating to 298 K": 0.6}, "PBE0-D3(BJ)_entropy_at_298_K_J_per_mol_K": 168, "ωB97M-V_Gibbs_energy_at_1_bar_kJ_per_mol": {"298 K": 341, "500 K": 305, "700 K": 267}, "D3(BJ)_dispersion's_part_of_PBE0's_value_kJ_per_mol": 3.0}, "the_broken_bond_in_PBE0-D3(BJ)": {"ligand": "OEt", "distances_Å": {"Mg–O": 1.758}, "bond_order": 0.31, "relaxed_force_constant_N_per_m": 351, "ligand's_intrinsic_charge_e": -0.88, "ligand's_Bader_charge_e": -0.88, "electronic_energy_to_part_the_unrelaxed_fragments_kJ_per_mol": 380, "their_relaxation_afterwards_kJ_per_mol": {"the rest": 0, "the ligand": -5}}, "ceilings_on_the_rate": {"method": "A rough ceiling, as no path was searched: the equilibrium constant, times the rate at which the two products would rejoin if every collision of hard spheres 5 Å across did so, and at most kT/h. A barrier to rejoining, a change of spin or the need to line up makes the real rate lower, perhaps by powers of ten. It's the forward rate alone, in the high-pressure limit, so a small molecule at a reactor's pressure can be far slower, and a surface far faster. The rates aren't checked against measurements, and an error of 10 kJ/mol changes one 8-fold at 300 °C. The methods share their entropies, whose error can be tenfold too, and isn't in the spread.", "200 °C": {"log10_of_the_rate_per_s": {"ωB97M-V": -24.3, "PBE0-D3(BJ)": -21.0, "r²SCAN-D4": -21.0, "ωB97M(2)": -22.8, "CCSD(T)": -25.3}, "spread_across_methods_in_powers_of_ten": 4.4, "in_ωB97M-V": {"set_by": "the products' parting", "ΔH_kJ_per_mol": 390, "log10_of_the_prefactor_of_exp(−ΔH/RT)_per_s": 18.8}}, "300 °C": {"log10_of_the_rate_per_s": {"ωB97M-V": -16.7, "PBE0-D3(BJ)": -13.9, "r²SCAN-D4": -14.0, "ωB97M(2)": -15.5, "CCSD(T)": -17.6}, "spread_across_methods_in_powers_of_ten": 3.6, "in_ωB97M-V": {"set_by": "the products' parting", "ΔH_kJ_per_mol": 390, "log10_of_the_prefactor_of_exp(−ΔH/RT)_per_s": 18.8}}, "400 °C": {"log10_of_the_rate_per_s": {"ωB97M-V": -11.4, "PBE0-D3(BJ)": -9.0, "r²SCAN-D4": -9.0, "ωB97M(2)": -10.3, "CCSD(T)": -12.1}, "spread_across_methods_in_powers_of_ten": 3.1, "in_ωB97M-V": {"set_by": "the products' parting", "ΔH_kJ_per_mol": 389, "log10_of_the_prefactor_of_exp(−ΔH/RT)_per_s": 18.8}}}, "species": [{"species": "Mg(OEt)2", "name": "diethoxomagnesium", "formula": "C4H10MgO2", "spin": "singlet", "starts_relaxed": {"by the learned potential": 32, "by DFT, until clearly higher": 2}, "in_PBE0-D3(BJ)": {"bonds_to_the_centre": [{"ligand": "OEt", "count": 2, "distances_Å": {"Mg–O": 1.758}, "bond_order": 0.31, "relaxed_force_constant_N_per_m": 351, "ligand's_intrinsic_charge_e": -0.88}], "angles_degrees": {"O–Mg–O": [179]}, "centre's_charge_e": {"intrinsic": 1.75, "Bader": 1.77}, "dipole_moment_D": 0.02, "highest_filled_level_eV": -7.03, "orbital_gap_eV": 5.98, "zero_point_energy_kJ_per_mol": 366.2, "entropy_at_298_K_J_per_mol_K": 426, "strongest_harmonic_infrared_bands_[cm⁻¹,km/mol]": [[155, 87], [1283, 877], [2964, 230], [2984, 101], [3114, 166]], "atoms_Å": "Mg 0.000 0.000 0.000; C 3.511 -1.673 -0.051; C 2.131 -2.285 -0.201; O 1.129 -1.343 -0.119; H 3.688 -0.933 -0.834; H 3.605 -1.175 0.917; H 4.289 -2.437 -0.119; H 1.996 -3.054 0.575; H 2.079 -2.813 -1.166; C -3.287 1.802 1.065; C -2.107 2.303 0.256; O -1.131 1.342 0.102; H -2.965 1.495 2.063; H -4.048 2.579 1.174; H -3.748 0.940 0.576; H -1.689 3.193 0.750; H -2.467 2.641 -0.728"}}, {"species": "Mg(OEt)", "name": "ethoxomagnesium", "formula": "C2H5MgO", "spin": "doublet", "⟨S²⟩_in_ωB97M-V": 0.75, "starts_relaxed": {"by the learned potential": 24, "by DFT, until clearly higher": 1}, "in_PBE0-D3(BJ)": {"bonds_to_the_centre": [{"ligand": "OEt", "count": 1, "distances_Å": {"Mg–O": 1.775}, "bond_order": 0.27, "relaxed_force_constant_N_per_m": 320, "ligand's_intrinsic_charge_e": -0.93}], "centre's_charge_e": {"intrinsic": 0.93, "Bader": 0.9}, "centre's_intrinsic_spin_population": 0.93, "dipole_moment_D": 1.68, "highest_filled_level_eV": -5.43, "orbital_gap_eV": 3.13, "zero_point_energy_kJ_per_mol": 182.2, "entropy_at_298_K_J_per_mol_K": 315, "strongest_harmonic_infrared_bands_[cm⁻¹,km/mol]": [[1261, 371], [1403, 45], [2958, 123], [2976, 53], [3113, 84]], "atoms_Å": "Mg 0.000 0.000 0.000; C -0.016 2.059 -3.336; C 0.147 2.509 -1.896; O 0.093 1.457 -1.010; H -0.979 1.560 -3.472; H 0.773 1.354 -3.607; H 0.031 2.908 -4.023; H -0.637 3.246 -1.664; H 1.105 3.043 -1.798"}}, {"species": "OEt", "name": "ethoxyl radical", "formula": "C2H5O", "smiles": "CC[O]", "spin": "doublet", "⟨S²⟩_in_ωB97M-V": 0.754}], "run_times": ["search over shapes, conformers and spins, with the learned potential OrbMol-v2, 3 runs (8 to 17 atoms): 22 to 81 s each on 4 vCPUs (AMD EPYC).", "PBE0-D3(BJ) relaxations and vibrations, in the DFT code (17 atoms): 130 s on 8 vCPUs (AMD EPYC).", "single points in four functionals, with PBE0's charges and bond orders, in the DFT code (17 atoms): 72 s on 8 vCPUs (AMD EPYC).", "PBE0-D3(BJ) relaxations and vibrations, in the DFT code, 2 runs (8 to 9 atoms): 45 to 82 s each on 4 vCPUs (AMD EPYC).", "single points in four functionals, with PBE0's charges and bond orders, in the DFT code, 2 runs (8 to 9 atoms): 31 to 84 s each on 4 vCPUs (AMD EPYC, Intel Xeon).", "CCSD(T) in a triple-zeta basis, and MP2 in a quadruple-zeta one, in the DFT code (17 atoms): 198 s on 16 vCPUs (AMD EPYC).", "CCSD(T) in a triple-zeta basis, and MP2 in a quadruple-zeta one, in the DFT code, 2 runs (8 to 9 atoms): 27 to 85 s each on 8 vCPUs (AMD EPYC).", "PBE0-D3(BJ) single points of the two unrelaxed fragments, in the DFT code (8 atoms): 11 s on 4 vCPUs (AMD EPYC)."]}